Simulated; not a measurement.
{"formula": "YScMg2", "space_group": "Fm-3m", "property": "relaxed structure and formation energy", "method": {"name": "r²SCAN", "program": "dft", "known_error": "On alloys and other crystals with few anions or none in our tests, it missed measured formation enthalpies by 0.05 eV per atom and volumes by 1.5% on average. Its competing phases and elements may have used any of our builds. Put on one zero, their energies agreed within 0.13 meV per atom in nine of ten, but about one magnetic run in fifty ended in another state."}, "notes": ["A learned potential took the relaxation's first steps, and DFT finished it. No distortion of lower symmetry was looked for, except any that an order of spins or orbitals brings, so the crystal may be unstable against one.", "The hull is built from a list of measured and predicted phases of these elements, in the same method. Most of those were relaxed by a learned potential and then loosely by DFT, which in a few left the potential's cell as it was.", "In our tests the cohesive energies of 22 transition metals missed by 0.4 eV per atom on average, and a compound carries its elements' errors in proportion.", "The states at the Fermi level are averaged over about 0.1 eV.", "The formation energy is relative to hcp Y (ferromagnetic in r²SCAN, unlike the real metal; the moments lower that metal by about 40 meV per Y atom), hcp Sc (ferromagnetic in r²SCAN, unlike the real metal; the moments lower that metal by about 40 meV per Sc atom) and hcp Mg.", "Our list of phases has no other structure of this formula, so none was compared.", "The relaxed crystal is itself among the listed phases, one from the Materials Project."], "caution": "Some of these results are doubtful; see the notes after them.", "structure": {"cell": {"a": 7.411}, "sites": [["Y", "4a", 0, 0, 0], ["Sc", "4b", 0.5, 0.5, 0.5], ["Mg", "8c", 0.25, 0.25, 0.25]], "relaxed_in": "r²SCAN", "before_relaxation": {"source": "a calculated one from the Materials Project", "space_group": "Fm-3m", "cell": {"a": 7.397}, "sites": [["Y", "4a", 0, 0, 0], ["Sc", "4b", 0.5, 0.5, 0.5], ["Mg", "8c", 0.25, 0.25, 0.25]]}}, "values": {"formation_energy_eV_per_atom": -0.07, "energy_above_hull_meV_per_atom": 11, "cohesive_energy_eV_per_atom": 2.96, "band_gap_eV": 0.0, "states_at_fermi_level_per_eV_per_atom": 0.94, "unenhanced_sommerfeld_coefficient_mJ_per_K2_per_mol_of_atoms": 2.21, "density_g_per_cm3": 2.98, "volume_Å3_per_atom": 25.44, "magnetic_order": "ferromagnetic", "kind_of_order_is_decided_in_this_method": true, "net_moment_μB_per_formula_unit": 0.2, "dimensions_of_bonding": 3, "is_polar": false, "nearest_neighbours_Å": {"Sc–Mg": 3.21, "Y–Mg": 3.21}, "neighbours": {"Y": "8 Mg at 3.21 Å and 6 Sc at 3.71 Å", "Sc": "8 Mg at 3.21 Å and 6 Y at 3.71 Å", "Mg": "4 Sc at 3.21 Å, 4 Y at 3.21 Å and 6 Mg at 3.71 Å"}, "lowest_mixture_of_other_formulas": [{"formula": "YMg2", "space_group": "P6_3/mmc", "share_of_atoms": 0.75, "formation_energy_eV_per_atom": -0.108, "structure_is_from": "the Materials Project"}, {"formula": "Sc", "share_of_atoms": 0.25}], "energy_above_that_mixture_meV_per_atom": 11}, "notes_on_the_results": {"notes": ["DFT often gives a metal weak moments that the real one lacks, so this one's may not be real."]}, "run_times": {"relaxation_and_ground_state": ["The learned potential PET-MAD, first guess at the structure, which DFT may not use (4 atoms): 12 s on 4 vCPUs (AMD EPYC).", "r²SCAN single point, 9 runs: from 4 s (4 atoms, 7×7×7 k-mesh, light settings) to 33 s (8 atoms, 216 k-points, spin-polarised, light settings) on 4 vCPUs (AMD EPYC), summing to 95 s.", "r²SCAN single point (8 atoms, 1,372 k-points, spin-polarised): 28 s on 16 vCPUs (AMD EPYC).", "r²SCAN relaxation, 2 runs (4 atoms, 4 steps): 7 s (7×7×7 k-mesh) and 14 s (13×13×13 k-mesh) on 4 vCPUs (AMD EPYC).", "r²SCAN relaxation (4 atoms, 14×14×14 k-mesh, 2 steps): 6 s on 16 vCPUs (AMD EPYC).", "r²SCAN single point with band energies (8 atoms, 1,372 k-points, bands at 123 k-points, spin-polarised): 43 s on 16 vCPUs (AMD EPYC).", "Together these used 29 vCPU-minutes."]}}